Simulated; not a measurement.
{"formula": "YNiO3", "space_group": "P6_3cm", "property": "orbital make-up of the electronic states", "method": {"name": "r²SCAN+U (U = 2.4 eV on Ni), with Löwdin's projections of the states", "program": "our DFT code", "known_error": "In our tests on eleven compounds of Cr to Ni, VASP's U, which acts on other orbitals than our DFT code's, gave the d states 1 to 9 points more of the valence edge, in one made the lowest empty state another band's, and moved the d states' centre up by up to 0.4 eV and the anion's p down by up to 0.6 in the five where those were compared, while another choice of orbitals often changes a share by 10 to 60% of itself."}, "notes": ["Our DFT code projects the states on free atoms' orbitals, made orthogonal by Löwdin's method, and our own script averages over energy, so counts and shares are approximate.", "A shell's centre is the mean energy of the middle 80% of its filled states, over all its element's atoms, and its marks are the means around their 10% and 90% points. Its count includes its share of the bonds, so a formally empty shell has one too.", "What a shell has below the lowest energy that is counted, as in the 2s bands of N, O and F, is left out, so its count can be short.", "Energies are from the Fermi level, and states are counted down to −12 eV. A shell may have gaps between its marks, so its centre is a mean and needn't be a level. Weight in a distant band can pull a mark far out, and the centre too.", "The U lowers the filled states of the shell that it acts on and raises the empty ones, so these figures depend on its size.", "Densities of states are of both spins, and are converged to about 5%, except beside narrow peaks and in dips. Those at the Fermi level are averaged over about 0.1 eV, so beside a steep edge they take in its tail.", "The rest of the states lies in shells that aren't named, such as most elements' outer s, or in no orbital, as between the atoms. Most metals' empty p shells aren't projected on, so their neighbours' counts and shares take in part of that weight.", "The d shell of Y is wide enough to take in part of the neighbours' states, so its weight in the filled states and at the Fermi level can be too high.", "The remaining notes are on the crystal's structure and ground state.", "r²SCAN+U can choose the wrong magnetic order, or give one to a crystal that really has none."], "caution": "The crystal's structure or ground state is in some doubt; see the notes after the results.", "structure": {"cell": {"a": 6.099, "c": 11.31}, "sites": [["Y", "2a", 0, 0, 0], ["Y", "4b", "1/3", "2/3", 0.0426], ["Ni", "6c", 0.3348, 0, 0.275], ["O", "2a", 0, 0, 0.296], ["O", "4b", "1/3", "2/3", 0.258], ["O", "6c", 0.3078, 0, 0.113], ["O", "6c", 0.3576, 0, 0.4373]], "relaxed_in": "r²SCAN+U (U = 2.4 eV on Ni)", "starting_structure": "a calculated one from the Alexandria database"}, "values": {"filled_shells": {"Y 4d": {"electrons_per_atom": 1.2, "centre_eV": -3.02, "lower_mark_eV": -5.0, "upper_mark_eV": -1.2}, "Ni 3d": {"electrons_per_atom": 8.0, "centre_eV": -3.7, "lower_mark_eV": -5.3, "upper_mark_eV": -1.2}, "O 2p": {"electrons_per_atom": 5.0, "centre_eV": -2.54, "lower_mark_eV": -4.9, "upper_mark_eV": -0.8}}, "states_at_the_fermi_level_per_eV_per_atom": 0.042, "mean_states_per_eV_per_atom_in_ranges_from_the_fermi_level": {"−1.5 to 0 eV": 0.93, "−0.3 to 0 eV": 0.089, "0 to 0.3 eV": 0.031, "0 to 1.5 eV": 0.13}, "shares_at_the_fermi_level_percent": {"O 2p": 72, "Ni 3d": 25, "Y 4d": 1, "the rest": 2}, "states_at_the_fermi_level_per_eV_per_atom_of_its_element": {"Y 4d": 0.002, "Ni 3d": 0.052, "O 2p": 0.05}}, "ground_state": {"method": "r²SCAN+U", "program": "our DFT code", "energy_above_hull_meV_per_atom": 126, "magnetic_order": "antiferromagnetic", "kind_of_order_is_decided_in_this_method": false}, "notes_on_the_results": {"notes": ["Within 1.5 eV of the Fermi level the density of states, per eV and atom and averaged over about 0.1 eV, is highest (1.67) at −0.90 eV. It stays above half of that from −1.58 to −0.63 eV, which reaches beyond those 1.5 eV. Unaveraged, it is under 0.002, as in a gap or a very light band, from about +1.19 to +1.54 eV.", "The remaining notes are on the crystal's structure and ground state.", "The crystal lies 126 meV per atom above another structure of this formula, one from the Materials Project in space group Pnma.", "The magnetic order is undecided, since the lowest states are too close to rank with confidence.", "The electrons with a U may settle in several states, and this is the lowest that a search found in this cell.", "The crystal comes out as a metal with its U, which suits insulators: a U favours moments, and an order of charges or orbitals that would open a gap can be missed."]}, "run_times": {"this_property": ["Our DFT code, r²SCAN+U single point with density of states (30 atoms, 196 k-points, 1,014-point k-mesh for the density of states, spin-polarised): 4.9 min on 16 vCPUs (AMD EPYC)."]}}